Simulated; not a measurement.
{"formula": "TaMoSe2S2", "space_group": "P-6m2", "property": "band gap", "method": {"name": "HSE06, without phonons or spin–orbit coupling", "program": "dft", "known_error": "In our tests HSE06 left no gap in two magnets that are measured to have one of about 1 eV or more."}, "notes": ["The calculation keeps the crystal's symmetry, so it could miss a gap that needs orbitals or charges to order, or atoms to pair.", "Spin–orbit coupling, which is left out, can open a gap in a partly filled 4d or 5d shell.", "An atomic sphere holds only a third to three quarters of a 4d or 5d ion's spin."], "caution": "The crystal's structure or ground state is in some doubt; see the notes after the results.", "values": {"band_gap_eV": 0.0, "sizes_of_the_largest_moments_within_atomic_spheres_μB": {"Ta": 0.35}}, "structure": {"cell": {"a": 3.316, "c": 12.674}, "sites": [["Ta", "1a", 0, 0, 0], ["Mo", "1d", "1/3", "2/3", 0.5], ["Se", "2g", 0, 0, 0.3697], ["S", "2h", "1/3", "2/3", 0.123]], "relaxed_in": "r²SCAN+rVV10", "starting_structure": "a calculated one, made by putting other elements into a structure from the Materials Project or the Crystallography Open Database and relaxing it with the learned potential PET-OMat"}, "ground_state": {"method": "r²SCAN+rVV10", "program": "dft", "energy_above_hull_meV_per_atom": 0, "band_gap_eV": 0.0, "band_gap_with_spin_orbit_eV": 0.0, "magnetic_order": "ferromagnetic", "kind_of_order_is_decided_in_this_method": false}, "notes_on_the_results": {"notes": ["Neither spin has a gap at the Fermi level in HSE06.", "The remaining notes are on the crystal's structure and ground state.", "The magnetic order is undecided, since the lowest states are too close to rank with confidence. DFT often gives a metal weak moments that the real one lacks, so this one's may not be real.", "The moments vanish in a run with spin–orbit coupling, so the magnetic order that is given may exist only without it."]}, "run_times": {"this_property": ["HSE06 single point with band energies, 2 runs (6 atoms, 192 k-points, bands at 4 k-points, spin-polarised): 2.0 to 2.3 min each on 16 vCPUs (AMD EPYC).", "PBEsol+U single point, 2 runs (6 atoms, 50 k-points, spin-polarised): 8 to 11 s each on 4 vCPUs (AMD EPYC).", "PBEsol+U search for the lowest filling of the orbitals (6 atoms, 50 k-points, spin-polarised, light settings): 62 s on 4 vCPUs (AMD EPYC).", "PBEsol+U single point, 2 runs (6 atoms, 50 k-points, spin-polarised): 11 to 19 s each on 4 vCPUs (AMD EPYC).", "Together these used 77 vCPU-minutes."]}}